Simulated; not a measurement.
{"formula": "CuIn4SbS8", "space_group": "R3m", "property": "Seebeck coefficient against doping and temperature", "of": {"carriers": "electrons"}, "method": {"name": "Boltzmann equation at a constant relaxation time, on HSE06's bands with spin–orbit coupling, as our own script fitted them to its levels and r²SCAN's", "program": "The DFT code and BoltzTraP2 26.3.1", "known_error": "In our tests on five undoped semimetals at 300 K, it had the wrong sign in two, and missed the measured coefficients by 8 to 79 μV/K, while it gave another, Fe₂VAl, a false gap of about 1 eV. In later tests with the DFT code on ScAs and WSi₂, whose bands overlap by over 1 eV, it had the right signs, and missed their small coefficients by up to 7 μV/K. In our tests on 16 doped crystals with gaps under 1 eV in r²SCAN, it missed 66 measured coefficients by 20 μV/K in the median, and nine in ten by under 70."}, "notes": ["BoltzTraP2 interpolated the bands from 268 k-points that symmetry leaves distinct, and misses further points near the edges by about 1 meV.", "The undoped values hang on the gap, and the coefficient above all on the assumption that electrons and holes have the same relaxation time. At 300 K they hold only for a perfect crystal, since a real one's defects can outnumber so few carriers.", "Each mass is that of one parabolic band with as many electrons and the same conductivity or Seebeck coefficient. Those are of the electrons alone, and count the undoped crystal's own among them.", "The values without an axis are for grains of all orientations side by side.", "While one sign of carrier conducts, the coefficient depends on how the relaxation time changes with energy, and not on its length. The second set of values has scattering in proportion to the density of states, which in doped crystals missed measurements by more, nearly always falling short, and sometimes had the wrong sign.", "The highest power factor is sought among the dopings of 10¹⁷ to 10²¹ per cm³ that give the coefficient the carriers' own sign, and leave the Fermi level within 0.5 eV of the gap.", "Doping only moves the Fermi level in the static crystal's bands, which is crude at 10²¹ per cm³. Phonon drag and polarons are left out, and whether the crystal can be so doped or so heated isn't calculated.", "The remaining notes are on the crystal's structure and ground state.", "r²SCAN puts Cu's and Ag's filled d levels too high, so such a compound's gap is typically 0.6 to 1.1 eV too narrow, and can close."], "caution": "Some of these results are doubtful; see the notes after them.", "values": {"net_doping_per_cm3": [1e+18, 1e+19, 1e+20, 1e+21], "seebeck_coefficient_microvolt_per_K": {"300 K": [-282, -113, -29, null], "600 K": [-209, -179, -57, null], "900 K": [-133, -162, -84, null]}, "seebeck_coefficient_with_scattering_by_density_of_states_microvolt_per_K": {"300 K": [-234, -79, -12, null], "600 K": [-250, -138, -26, null], "900 K": [-186, -153, -42, null]}, "seebeck_coefficient_by_axis_microvolt_per_K": {"a": {"300 K": [-282, -113, -29, null], "600 K": [-206, -179, -57, null], "900 K": [-129, -160, -84, null]}, "c": {"300 K": [-282, -113, -29, null], "600 K": [-214, -180, -58, null], "900 K": [-140, -165, -85, null]}}, "conductivity_over_relaxation_time_1e18_per_ohm_m_s": {"300 K": [0.14, 1.4, 12, null], "600 K": [0.35, 1.4, 11, null], "900 K": [1.4, 2.0, 11, null]}, "conductivity_over_relaxation_time_by_axis_1e18_per_ohm_m_s": {"a": {"300 K": [0.14, 1.3, 11, null], "600 K": [0.33, 1.3, 11, null], "900 K": [1.3, 1.9, 11, null]}, "c": {"300 K": [0.16, 1.6, 13, null], "600 K": [0.39, 1.6, 13, null], "900 K": [1.5, 2.2, 13, null]}}, "undoped_seebeck_coefficient_microvolt_per_K": {"300 K": -350, "600 K": -174, "900 K": -126}, "undoped_seebeck_coefficient_with_scattering_by_density_of_states_microvolt_per_K": {"300 K": -548, "600 K": -271, "900 K": -189}, "undoped_seebeck_coefficient_by_axis_microvolt_per_K": {"a": {"300 K": -345, "600 K": -170, "900 K": -122}, "c": {"300 K": -360, "600 K": -181, "900 K": -133}}, "undoped_conductivity_over_relaxation_time_1e18_per_ohm_m_s": {"300 K": 0.004, "600 K": 0.29, "900 K": 1.3}, "undoped_conductivity_over_relaxation_time_by_axis_1e18_per_ohm_m_s": {"a": {"300 K": 0.0038, "600 K": 0.27, "900 K": 1.3}, "c": {"300 K": 0.0044, "600 K": 0.32, "900 K": 1.5}}, "undoped_carriers_of_each_sign_per_cm3": {"300 K": 2.3e+16, "600 K": 1.8e+18, "900 K": 8.7e+18}, "fermi_level_above_the_conduction_band_bottom_eV": {"300 K": [-0.01, 0.08, 0.37, null], "600 K": [-0.04, 0.05, 0.36, null], "900 K": [0.0, 0.05, 0.35, null]}, "conductivity_mass_in_electron_masses": {"300 K": [0.2, 0.2, 0.24, null], "600 K": [0.2, 0.21, 0.25, null], "900 K": [0.22, 0.22, 0.25, null]}, "seebeck_mass_in_electron_masses": {"300 K": [0.19, 0.19, 0.21, null], "600 K": [0.19, 0.19, 0.21, null], "900 K": [0.2, 0.2, 0.21, null]}, "highest_power_factor_over_relaxation_time_1e10_W_per_m_K2_s": {"300 K": 1.8, "600 K": 4.8, "900 K": 8.4}, "doping_at_that_power_factor_per_cm3": {"300 K": 8e+18, "600 K": 2e+19, "900 K": 5e+19}, "seebeck_coefficient_at_that_power_factor_microvolt_per_K": {"300 K": -129, "600 K": -132, "900 K": -115}, "gap_of_these_bands_eV": 0.36}, "structure": {"cell": {"a": 7.677, "c": 18.635}, "sites": [["Cu", "3a", 0, 0, 0], ["In", "3a", 0, 0, 0.2478], ["In", "9b", 0.1744, 0.8256, 0.4564], ["Sb", "3a", 0, 0, 0.6308], ["S", "3a", 0, 0, 0.3829], ["S", "3a", 0, 0, 0.8722], ["S", "9b", 0.1666, 0.8334, 0.7108], ["S", "9b", 0.1738, 0.8262, 0.201]], "relaxed_in": "r²SCAN", "starting_structure": "a calculated one from the Alexandria database"}, "ground_state": {"method": "r²SCAN", "program": "dft", "energy_above_hull_meV_per_atom": 39, "magnetic_order": "none"}, "notes_on_the_results": {"notes": ["The bands are r²SCAN's, corrected by a fit to HSE06's own levels at 34 k-points. Near the edges the fit misses a point that is left out of it by about 4 meV, on average.", "The bands have a gap of 0.36 eV, against a gap of 0.03 eV in r²SCAN with spin–orbit coupling.", "Within 0.3 eV of their bottom, the conduction bands have minima at Γ (one valley).", "If the real crystal has a gap, even HSE06 may leave it too narrow or closed, since the structure was relaxed without one, which can move the bonds that set it.", "The undoped crystal's own electrons and holes change the coefficient by 10 μV/K or more up to 10¹⁸ per cm³ at 600 K and up to 10¹⁹ at 900 K, and the second set's often at heavier doping and lower temperature too. Those values hang on the gap, and on giving electrons and holes the same relaxation time.", "A null Seebeck coefficient at one doping is where the Fermi level would lie over 0.5 eV beyond the gap, which wasn't calculated."]}, "run_times": {"this_property": ["r²SCAN+SOC single point with band energies, 8 runs (14 atoms, 6×6×6 k-mesh): from 31 s (bands at 19 k-points) to 97 s (bands at 57 k-points) on 16 vCPUs, summing to 8.4 min.", "Gaussian-process model of a hybrid's correction to the bands, 3 runs: 1 to 2 s each on 4 vCPUs (AMD EPYC), summing to 4 s.", "HSE06+SOC single point with band energies, 2 runs (14 atoms, 16 k-points, light settings): 4.4 min (bands at 12 k-points) and 14 min (bands at 18 k-points) on 16 vCPUs.", "BoltzTraP2, band interpolation and Boltzmann transport (14 atoms, 12 bands, 268 irreducible k-points): 7 s on 4 vCPUs (AMD EPYC).", "BoltzTraP2, band interpolation and search for valleys (14 atoms, 12 bands, 268 irreducible k-points): 5 s on 4 vCPUs (AMD EPYC).", "Together these used 7.0 vCPU-hours."]}}